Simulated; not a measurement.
{"material": "amorphous Si₆₇N₃₃ at 2.327 g/cm³", "nominal_atomic_percent": {"N": 33.0, "Si": 67.0}, "how_its_cells_were_made": "Learned potentials (NEPs) cooled 6 melts of about 100 atoms (starting temperature 3100 to 3600 K) at 5.5 to 95 K/ps, at the stated density. Of several coolings of each, the amorphous one of lowest energy was annealed by the learned potential PET-MAD. The amorphous ones were 6 from NEP89. VASP, in r²SCAN+rVV10 without spin, then relaxed each glass's atoms at 0 K. Springs hindered gas molecules from forming while it was hot. The density is an input. So fast a quench leaves far more dangling bonds than a real film has, and the composition may really crystallise or unmix.", "cell": "Number 3 of 6. One cell's values scatter about the glass's.", "atoms_in_the_cell": {"N": 32, "Si": 65}, "structure": {"method": "A learned potential's quench, last relaxed in r²SCAN+rVV10 by our DFT code.", "cubic_cell_side_angstrom": 11.751, "positions_angstrom": {"N": [[3.74, 11.57, 0.65], [1.47, 6.89, 2.58], [8.68, 10.0, 1.83], [5.78, 10.03, 2.06], [7.33, 11.45, 3.91], [8.69, 4.76, 10.83], [9.5, 4.29, 8.04], [1.25, 1.52, 0.18], [5.69, 1.22, 2.05], [10.81, 0.34, 10.88], [5.52, 7.14, 2.75], [11.19, 5.97, 10.03], [1.46, 4.4, 11.52], [1.44, 7.24, 11.61], [3.88, 9.87, 10.26], [6.85, 11.38, 0.03], [3.53, 5.67, 1.35], [3.53, 8.59, 1.08], [3.69, 2.77, 0.7], [1.3, 10.22, 11.64], [10.97, 3.2, 10.31], [8.46, 1.92, 10.7], [1.74, 3.98, 2.62], [11.25, 8.64, 1.43], [5.23, 3.96, 2.84], [10.5, 9.89, 3.92], [11.29, 11.48, 1.74], [3.21, 0.93, 9.97], [2.03, 6.28, 8.98], [6.44, 3.4, 0.23], [10.06, 1.44, 8.39], [3.47, 5.66, 4.17]], "Si": [[3.01, 2.0, 4.95], [11.24, 7.26, 6.48], [4.1, 6.04, 5.78], [7.54, 6.79, 8.34], [2.52, 7.14, 1.21], [5.47, 11.5, 1.11], [1.2, 2.54, 3.56], [6.59, 11.02, 8.58], [8.03, 10.02, 0.2], [1.91, 9.85, 7.63], [5.66, 4.41, 10.7], [9.78, 2.72, 7.24], [4.77, 0.14, 7.36], [1.65, 1.86, 6.88], [10.24, 5.3, 3.07], [9.41, 8.13, 7.91], [8.28, 5.16, 6.91], [10.11, 1.72, 10.09], [0.34, 11.75, 0.21], [0.35, 8.66, 11.64], [5.31, 2.83, 1.46], [3.75, 9.84, 6.1], [6.25, 3.86, 6.45], [3.53, 5.84, 8.12], [4.75, 3.85, 8.62], [3.29, 11.09, 9.15], [5.22, 3.05, 4.42], [1.82, 5.49, 3.6], [1.12, 7.66, 8.21], [5.44, 9.19, 9.73], [8.37, 10.29, 7.16], [10.09, 4.64, 9.74], [1.14, 5.87, 10.53], [10.66, 11.47, 4.73], [3.0, 1.31, 11.7], [3.44, 1.88, 8.48], [7.41, 5.95, 10.48], [8.22, 3.3, 11.75], [10.16, 3.16, 1.72], [5.99, 0.86, 3.75], [10.58, 8.22, 4.48], [9.71, 10.78, 10.34], [6.72, 8.1, 11.44], [4.16, 11.75, 4.96], [7.31, 9.97, 2.97], [2.62, 4.17, 1.09], [6.72, 7.77, 4.0], [0.39, 11.45, 6.72], [10.17, 11.46, 8.08], [11.16, 1.14, 2.84], [7.85, 2.17, 6.06], [11.51, 7.28, 2.55], [7.65, 0.39, 10.41], [5.24, 8.42, 1.53], [11.71, 3.08, 5.73], [0.26, 3.1, 11.72], [3.07, 10.01, 0.07], [10.42, 10.02, 2.17], [8.36, 11.75, 5.3], [5.32, 7.5, 8.1], [5.22, 8.08, 5.85], [4.57, 5.62, 2.79], [11.02, 7.78, 9.68], [8.73, 6.45, 4.64], [11.71, 5.32, 5.07]]}}, "density": {"method": "It's an input.", "g_per_cm3": 2.33}, "pressure": {"method": "The static pressure at that density, in r²SCAN+rVV10 by our DFT code.", "known_error": "It was within 1.5 GPa of VASP's in 19 films. It depends on the quench, and isn't a prediction of a deposited film's stress.", "gpa": -7.4}, "thermal_conductivity": {"method": "Calculated by the harmonic theory of Allen and Feldman, in r²SCAN+rVV10 without spin, by our plane-wave PAW DFT code. That relaxed the cell's atoms again at its volume, to 0.003 eV/Å, and found its force constants by perturbation theory, at 500 eV and the k-point (¼, ¼, ¼). They were interpolated to 4×4×4 wavevectors. The long-ranged forces of the Born charges are left out in this cell, where the filled and empty levels at that k-point, which may be a defect's, lie within 0.5 eV, and the levels there are smeared by 0.05 eV. A mode's diffusivity sums its couplings to the others by the heat flux, and we gave that sum's delta function a Gaussian's standard deviation of 1.4 meV, which is four spacings of the lower half of the modes. The modes have Bose–Einstein statistics, and the structure is frozen at every temperature. Anharmonicity, the long free paths of sound waves, any electrons' heat and a film's interfaces are left out.", "known_error": "It failed its check, and can read far too low. For 17 films of silicon nitride, silicon and carbon at room temperature, it gave a median 0.7 of the measured value, and 0.4 to 1.0 for eight in ten. It told them apart no better than one constant does. Hydrogenated silicon came out at a third of the measured value, and a bulk diamond-like carbon at under a tenth. Three carbon films read 0.8 to 1.5 at room temperature, and 0.4 to 0.9 at 100 K.", "cautions": ["Some of these results are doubtful; see the notes after them."], "at_300_k_w_per_m_k": 0.86, "along_x_y_and_z_at_300_k_w_per_m_k": [0.825, 0.99, 0.765], "by_temperature_w_per_m_k": {"100 K": 0.425, "150 K": 0.611, "200 K": 0.731, "250 K": 0.808, "300 K": 0.86, "400 K": 0.922, "500 K": 0.955, "600 K": 0.974}, "notes_on_the_results": {"cautions": ["In this cell, halving or doubling the Gaussian changes the value at 100 K by 15%."]}}, "notes_on_the_results": {"remarks": ["The cells that count have small voids, as 2% of their volume lies over 2.5 Å from any atom."]}, "run_times": ["r²SCAN+rVV10 relaxation, perturbation theory and Allen–Feldman sums in our DFT code (97 atoms): 563 s on 16 vCPUs (AMD EPYC)."]}